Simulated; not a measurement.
{"formula": "Sr2B5O9(OH)·H2O", "space_group": "P1", "property": "point defect", "of": {"defect": "Li on Sr's site", "site": ["Sr", "1a", 0.0033, 0.813, 0.4759]}, "method": {"name": "r²SCAN supercell at one k-point, searched from several starting structures in PBEsol, corrected for its size, and set against HSE06's band edges", "program": "VASP 6.6.1, with our DFT code for the band edges and the permittivity, and pydefect 0.10.1 for the correction", "known_error": "Twenty-four acceptors' levels were 0.26 eV from measured ones on average, and mostly too deep, and localised holes were up to 0.8 eV too deep; formation energies were 0.5 eV off for Schottky and Frenkel pairs, nearly all in halides, and a like calculation of neutral oxygen vacancies was 0.8 eV off."}, "notes": ["The remaining notes are on the crystal's structure and ground state.", "The gap in r²SCAN is typically 20 to 30% too narrow, by our tests."], "caution": "Some of these results are doubtful; see the notes after them.", "structure": {"cell": {"a": 6.495, "b": 6.512, "c": 11.329, "alpha": 88.33, "beta": 86.12, "gamma": 61.37}, "sites": [["Sr", "1a", 0, 0, 0], ["Sr", "1a", 0.0033, 0.813, 0.4759], ["Sr", "1a", 0.4132, 0.9532, 0.6879], ["Sr", "1a", 0.4126, 0.4544, 0.1946], ["H", "1a", 0.925, 0.6468, 0.7259], ["H", "1a", 0.9633, 0.2597, 0.2273], ["H", "1a", 0.8685, 0.2076, 0.7617], ["H", "1a", 0.8976, 0.7481, 0.2353], ["H", "1a", 0.9232, 0.9395, 0.7349], ["H", "1a", 0.9198, 1.0316, 0.233], ["B", "1a", 0.3119, 0.3432, 0.9563], ["B", "1a", 0.353, 0.1617, 0.4163], ["B", "1a", 0.4028, 0.4138, 0.7477], ["B", "1a", 0.4158, 0.9181, 0.2393], ["B", "1a", 0.4949, 0.6029, 0.9089], ["B", "1a", 0.493, 0.4109, 0.5218], ["B", "1a", 0.5301, 0.9153, 0.0144], ["B", "1a", 0.5754, 0.7247, 0.4329], ["B", "1a", 0.8715, 0.5236, 0.9949], ["B", "1a", 0.9055, 0.3313, 0.4746], ["O", "1a", 0.0163, 0.7919, 0.2487], ["O", "1a", 0.0963, 0.3571, 0.0148], ["O", "1a", 0.1381, 0.1691, 0.4789], ["O", "1a", 0.3097, 0.3139, 0.8276], ["O", "1a", 0.3185, 0.5623, 0.9772], ["O", "1a", 0.3363, 0.1367, 0.2852], ["O", "1a", 0.3727, 0.372, 0.4266], ["O", "1a", 0.3987, 0.3584, 0.6333], ["O", "1a", 0.4004, 0.881, 0.1228], ["O", "1a", 0.4413, 0.8475, 0.9156], ["O", "1a", 0.441, 0.6571, 0.5192], ["O", "1a", 0.497, 0.5499, 0.7811], ["O", "1a", 0.5033, 0.7252, 0.3109], ["O", "1a", 0.5109, 0.1457, 0.0079], ["O", "1a", 0.5511, 0.9525, 0.4603], ["O", "1a", 0.7306, 0.4449, 0.9512], ["O", "1a", 0.7499, 0.2541, 0.5118], ["O", "1a", 0.7867, 0.7529, 0.0234], ["O", "1a", 0.8305, 0.5535, 0.4344], ["O", "1a", 0.8507, 0.2111, 0.2076], ["O", "1a", 0.8512, 0.7934, 0.6846], ["O", "1a", 0.9887, 0.0471, 0.7706]], "relaxed_in": "r²SCAN", "starting_structure": "a measured one from the Crystallography Open Database"}, "values": {"host_band_gap_eV": 6.95, "stable_charges": [0, -1], "further_charges_may_be_stable": true, "transition_levels": [{"charges": "0/-1", "above_valence_band_eV": 2.25, "below_conduction_band_eV": 4.7, "kind": "hole localised at the defect"}], "formation_energy_with_fermi_level_at_valence_band_top_eV": {"0": 1.43, "-1": 3.68}, "formation_energy_with_fermi_level_in_mid_gap_eV": 0.2, "growth_for_these_energies": {"favours_the_defect": "most", "chemical_potentials_from_elements_at_0_K_eV": {"Li": -3.13, "Sr": -6.32}, "in_equilibrium_with": ["O₂ gas at 1000 K and 1 bar", "solid SrB₃O₄(OH)₃ (structure by analogy)", "solid Li₃B₅O₈(OH)₂ from the Materials Project", "solid Sr₂B₈O₁₃(OH)₂ (structure by analogy)"]}, "unpaired_electrons": {"0": 1, "-1": 0}, "capture_of_a_carrier": {"charge_before": 0, "captures": "electron", "zero_phonon_line_eV": 4.7, "relaxation_energy_eV": 1.81, "mean_phonon_energy_meV": 126, "huang_rhys_factor": null, "classical_barrier_to_nonradiative_capture_eV": 1.16, "emission_peak_if_radiative_eV": 2.89, "emission_width_at_300_K_eV": 1.13}}, "ground_state": {"method": "r²SCAN", "program": "our DFT code", "energy_above_hull_meV_per_atom": 0, "magnetic_order": "none"}, "notes_on_the_results": {"notes": ["Charges from +1 to −1 were calculated, in a supercell of 126 atoms whose images lie 11.2 Å apart. There, at one mean-value k-point, away from Γ, VASP relaxed ten defect structures with PBEsol, and then, with r²SCAN, the best at each charge that the defect held. A relaxation stops, often at its first step in the second functional, once it is predicted to gain under 4 meV more in the first or 8 meV in the second, and that gain is counted. One that runs out of steps may have up to 50 meV left. The size correction (after Kumagai and Oba) uses a static permittivity of 6.6 to 8.7 by axis. Of three sites it is on the one that is lowest at a charge of −1, by 0.28 and 0.40 eV in PBEsol. Its other charges were started only there, and on another site its levels may differ. Of the four sites that Sr has, only three were calculated.", "Aligned by the mean electrostatic potential, HSE06's valence-band top lies 0.86 eV below r²SCAN's, and its conduction-band bottom 0.36 eV above r²SCAN's, whose gap is 5.73 eV with the supercell's settings. Unless it is said below, a deep level stays put while those edges move, so its depth changes by that edge's shift.", "At the level (0/−1) the hole is localised on a single O (one with 2 H, 1 Li and 1 Sr neighbours). Its energy is taken from the orbital that it empties, in the distorted cell with that orbital filled, since r²SCAN would spread it out, and moves with the valence-band top from r²SCAN to HSE06. It isn't known whether the defect can turn positive, since no starting structure put a second hole into the first one's distortion.", "At a charge of −1, it has 5 O at 1.97 to 2.53 Å and 3 H at 2.24 to 2.67 Å, where Sr had 8 O at 2.50 to 2.85 Å and 3 H at 2.95 to 3.02 Å (of which 3 O are now 3.05 to 3.62 Å away), and lies 0.8 Å off the site, and 2 H atoms have moved 0.9 to 1.0 Å towards the defect's site. At a charge of 0 the defect has the localised hole. 92% of its orbital is on one O. The O's 2 bonds to H, of 0.98 to 1.05 Å, lengthen by between 0.03 and 0.66 Å, its bond to Li, of 2.40 Å, lengthens by 0.39 Å, and its bond to Sr, of 2.53 Å, lengthens by 0.09 Å. The O moves 0.36 Å relative to those neighbours. A bond breaks between one H and one O, which part from 1.05 to 1.71 Å.", "At a charge of 0 the defect can capture an electron from the conduction-band bottom, which frees 4.70 eV. The atoms then move, by 3.7 amu^½ Å in mass-weighted distance, and give 1.81 eV to phonons, so the emission peaks at 2.89 eV. Of that relaxation, 0.43 eV is the correction for the cell's size, mostly for the ions' polarisation beyond it. The motion and its forces are only those within the cell. By the forces that set off that motion, the phonons' mean energy is 126 meV, and so the Huang–Rhys factor is 14. That makes the band 1.12 eV wide at half its height in the cold, and 1.13 eV at 300 K. The two states' parabolas cross 1.2 eV up, which is the classical barrier to capture without light. Any error in HSE06's gap passes into these energies. Stiff modes rule the phonons' mean energy, and far softer ones the atoms' motion, so that Huang–Rhys factor can't be trusted. The electron is taken from its band's edge, though by this method it first traps itself in this crystal, by 1.10 eV, which would lower the zero-phonon line by as much. In our tests in GaN, this method's emission peaks were 0.15 to 0.9 eV too low.", "By this method a hole also traps itself in the perfect crystal, by 1.16 eV, so no more than the rest of its depth binds it to the defect.", "H₂ and O₂ are taken as no richer than at 1000 K and 1 bar, and all else is at 0 K. With the Fermi level less than 3.28 eV below the conduction-band bottom its energy is below zero, so it would form until it had pushed the Fermi level back.", "Only the nearest neighbours are listed, so longer bonds may be left out. HSE06 often makes so wide a gap too narrow, by a few tenths of an eV or, in the widest, by over 2 eV, so levels may lie further from one edge or both than is given, and one just inside the true gap may be missed. The edges' error also passes into the formation energies of charged states, and of those with a shallow or localised carrier.", "Another form of this crystal is 4 meV per atom lower, so this one may be unstable to a distortion that this supercell can't hold."]}, "run_times": {"this_property": ["Our DFT code, r²SCAN single point (42 atoms, 24 k-points): 6 s on 16 vCPUs (AMD EPYC).", "Our DFT code, HSE06 single point with band energies (42 atoms, 18 k-points, bands at 2 k-points): 2.1 min on 16 vCPUs (AMD EPYC).", "Our DFT code, r²SCAN single point with band energies (42 atoms, 60 k-points, bands at 4 k-points): 10 s on 16 vCPUs (AMD EPYC).", "Our DFT code, r²SCAN DFPT Γ-point phonons, permittivity and Born charges with their ground state (42 atoms, 24 k-points, further k-points of its own for the field's response): 2.0 min on 16 vCPUs (AMD EPYC).", "pydefect, finite-size charge corrections, 22 runs: 2 to 4 s each on 4 vCPUs (AMD EPYC), summing to 56 s.", "Its runs, timed or not, include those on the perfect crystal, and any on an element, but not those behind its hull of competing phases."]}}